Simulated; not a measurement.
{"formula": "Ba3CoNb2O9", "space_group": "P-3m1", "property": "vacancy", "of": {"defect": "O vacancy", "site": ["O", "6i", 0.1722, 0.8278, 0.6753], "charge": 0}, "method": {"name": "r²SCAN+U (U = 2.3 eV on Co) supercell, relaxed in a fixed cell", "program": "dft", "known_error": ""}, "notes": ["It is in an antiferromagnetic supercell of 120 atoms that repeats every 12.3 Å.", "With a U, the energy of elemental O has a shift that is fitted to measured formation enthalpies.", "In the compound the chemical potential of O is at most its element's, and wherever it is lower, the vacancy costs less by as much.", "Only the neutral defect was calculated, though in a crystal with a gap a charged one may cost less.", "An element's sites are numbered in the order in which the structure lists them.", "The remaining notes are on the crystal's structure and ground state.", "In our tests on oxides, the gap in r²SCAN with a U missed measured ones by 0.5 eV on average, and was about as often too wide as too narrow.", "r²SCAN+U can choose the wrong magnetic order, or give one to a crystal that really has none."], "structure": {"cell": {"a": 5.783, "c": 7.114}, "sites": [["Ba", "1a", 0, 0, 0], ["Ba", "2d", "1/3", "2/3", 0.3357], ["Co", "1b", 0, 0, 0.5], ["Nb", "2d", "1/3", "2/3", 0.8227], ["O", "3e", 0.5, 0, 0], ["O", "6i", 0.1722, 0.8278, 0.6753]], "relaxed_in": "r²SCAN+U (U = 2.3 eV on Co)", "starting_structure": "a calculated one from the Materials Project"}, "values": {"formation_energy_with_its_atom_put_in_its_element_eV": 5.97, "element_as": "O₂'s fitted energy", "change_of_net_moment_muB": 2.0}, "ground_state": {"method": "r²SCAN+U", "program": "dft", "energy_above_hull_meV_per_atom": 0, "magnetic_order": "antiferromagnetic"}, "notes_on_the_results": {"notes": ["Of the sites that DFT relaxed, the cheapest is O2.", "Relaxing moves the nearest atoms: 1 Nb by 0.14 Å outwards; 1 Co by 0.04 Å inwards.", "The crystal's gap in r²SCAN+U is 2.54 eV, and the vacancy leaves 4.0 electrons in it, about 0.7 eV above the valence band, and 4.0 electrons in it, about 1.8 eV above the valence band. Further filled levels lie up to about 0.1 eV above the valence band.", "Taken as a simple anion's, the vacancy frees two electrons. A U can hold them on single atoms, so relaxations were started with them on chosen atoms, and with none chosen. In the lowest, they go mainly to 1 Co at 2.1 Å from the empty site. The moment within that atom's sphere is 1.9 μB, against 2.6 in the crystal. Of the three starts, one ended in that state. The start on 1 Co at 2.1 Å and 1 Co at 4.5 Å ended with them on 1 Co at 2.1 Å and 1 Co at 4.5 Å, 0.17 eV higher, and with a net moment of 0.0 μB in the cell against the lowest's 2.0. The start on 2 Co at 4.5 Å ended with them on 2 Co at 4.5 Å, 0.49 eV higher. Other placements may be lower.", "A learned potential (PET-OMat) gave DFT its first guesses, and found no other low minimum by pushing the atoms around this vacancy. Also relaxed: another O2, 0.03 eV higher (its largest move is Nb's 0.17 Å and its highest filled level lies about 2.6 eV above the valence band); O1, 0.45 eV higher (its largest move is Nb's 0.12 Å and its highest filled level lies about 2.6 eV above the valence band); another O1, 0.45 eV higher (its largest move is Nb's 0.10 Å and its highest filled level lies about 2.6 eV above the valence band)."]}, "run_times": {"this_property": ["The learned potential PET-OMat, relaxations of a supercell with a vacancy (119 atoms, 4 defect positions): 81 s on 16 vCPUs (AMD EPYC).", "r²SCAN+U relaxation in a fixed cell, 11 runs (4 k-points, spin-polarised): from 66 s (119 atoms, 5 steps) to 12 min (119 atoms, 7 steps) on 16 vCPUs, summing to 57 min.", "r²SCAN+U single point (30 atoms, 16 k-points, spin-polarised): 31 s on 4 vCPUs (Intel Xeon).", "r²SCAN+U single point, 3 runs (spin-polarised): from 29 s (30 atoms, 48 k-points) to 9.6 min (119 atoms, 12 k-points) on 16 vCPUs (Intel Xeon), summing to 14 min.", "Together these used 19 vCPU-hours.", "Its runs, timed or not, include those on the perfect crystal, but not any shared ones behind its element's energy."]}}